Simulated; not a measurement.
{"material": "amorphous SiO₂/largely crystalline HfO₂ with an oxide layer of 75% Dy and 25% Lu", "family": "dipole layers between amorphous silica and largely crystalline hafnia", "design": {"dopant": "Dy", "codopant": "Lu", "share": 25}, "added_cations_1e14_per_cm2": {"Dy": 5.44, "Lu": 1.81}, "method": "Learned potentials made this structure. NEP89 quenched the two films, and PET-MAD relaxed them, and then, with every mass set to 25 u, melted the middle of the stack at 5000 K, held it at 3200 K for 4.5 ps, cooled it to 1400 K in 9 ps and then to 100 K, and relaxed it. r²SCAN in our DFT code at 500 eV (PAW, Γ point, dipole correction) then relaxed it for up to 12 steps, towards 0.12 eV/Å. Atoms tagged 0 stayed where the potentials put them, and those tagged 2 moved as one body. The undoped stacks' and crystalline oxides' values were calculated beforehand in our DFT code, with the same PAW files. A threshold shift is the vacuum step of a blank, which is the same stack with a layer of HfO₂, less this stack's. The learned potential is poor for open 4f shells, so it melted Y in place of Dy, and only the DFT relaxation tells the two apart. There Dy is trivalent, with its 4f electrons held in the core, so their levels are left out of the gap.", "check_against_measurements": "This method missed its check: for six elements, differences between mean shifts were 0.32 V off, where 0.25 was allowed and predicting no change gives 0.44. That supports a large change's direction, and not its size. The other quantities are unchecked. Measured with Dy alone, in other stacks: about −0.25 V from a 1 nm cap, of which an unknown share reached the interface (Van Elshocht et al., Journal of Vacuum Science and Technology B 27, 209, 2009). No measured shift was compared for Lu.", "limits": "There is no silicon channel, gate metal or fixed charge, and the layer was put at the interface by hand. The potentials have no explicit long-range electrostatics. PET-MAD's energies favour large dipoles more than r²SCAN's do, so it probably exaggerates differences between layers. The slab's free faces can set its gap. The melt's height is fixed by an assumed volume for each oxide, which the added thickness mostly repeats.", "note": "This is one small glass. Its step scatters from glass to glass by 0.6 to 1.2 V, depending on the layer, so only the mean of many is a prediction. A state's shares are as our DFT code divides it among the atoms, and another division would give other shares.", "caution": "Some of these results are doubtful; see the notes after them.", "zero_of_the_shifts": "The blank only adds HfO₂ to HfO₂, which should shift nothing, yet its vacuum step lies 0.26 ± 0.05 V from that of the stack with no layer, for an unknown cause. So the zero of these shifts is unsure by about that much, and those from the blank were mostly more negative than the measured ones.", "threshold_shift_of_all_cells_V": {"mean": -0.38, "standard_error": 0.07, "cells": 128, "mean_from_the_stack_with_no_layer": -0.116}, "r2SCAN": {"vacuum_step_hafnia_less_silica_eV": -0.718, "slab_gap_eV": 4.57, "highest_filled_state_shares": {"O": 0.95, "Si": 0.0, "Hf": 0.05, "Lu": 0.0, "Dy": 0.0}, "lowest_empty_state_shares": {"O": 0.4, "Si": 0.0, "Hf": 0.6, "Lu": 0.0, "Dy": 0.0}, "threshold_shift_V": -0.078, "largest_force_left_eV_per_angstrom": 0.07, "dopants": {"Dy": {"effective_coordination_number": 5.04, "oxygen_bond_angstrom": 2.272, "share_of_its_oxygens_on_Si": 0.42, "share_of_its_oxygens_on_Hf": 0.62}, "Lu": {"effective_coordination_number": 5.43, "oxygen_bond_angstrom": 2.196, "share_of_its_oxygens_on_Si": 0.22, "share_of_its_oxygens_on_Hf": 0.78}}, "Si_O_Si_bridges": 42, "oxygens_on_one_Si": 12, "O_O_bonds": 0}, "structure_from_the_learned_potentials": {"cell_angstrom": [10.5, 10.5, 29.0], "elements": "O Si O O Si O O O Si O O O Si Si O O Si O O Si Si Si O O O O O O O Si Si O O Si O Si Si O Si O O O O O O O Si O O Si O Si O Si O Si O O O Si O O O Si O O Si Si O O O O O O Hf O O Hf O Hf O Hf O O Hf O O O O O O Hf O O Hf Hf O O Hf O Hf O O O O O O Hf Hf Hf O Hf O Hf Hf O Hf O O O O Hf O O O Hf Hf O O Hf O O O Hf O O Hf O O O Hf O O O O Lu O O O Dy O Dy O O Dy Dy Lu Dy O O O O Dy O", "tags": "11101001111001111000000001101101110011010000100011111010011010010000101122212222121121212211212111112211211111222112112211221221122212111222122111111111111111111111", "positions_angstrom": [[9.688, 6.923, 12.607], [8.666, 10.331, 11.665], [6.045, 6.299, 8.994], [5.727, 4.44, 7.309], [2.727, 8.008, 10.926], [9.86, 3.636, 5.91], [4.069, 10.345, 7.648], [7.882, 7.7, 10.598], [10.264, 2.088, 11.235], [6.668, 4.004, 9.812], [2.877, 7.873, 12.538], [3.89, 1.062, 5.306], [5.192, 7.603, 6.094], [5.861, 1.022, 10.833], [1.313, 4.518, 9.903], [3.35, 5.616, 8.905], [1.741, 5.849, 9.157], [2.062, 2.992, 5.658], [9.553, 6.292, 6.068], [6.739, 4.906, 8.467], [4.602, 10.347, 6.103], [10.162, 10.208, 6.536], [0.714, 2.523, 7.846], [4.682, 3.587, 5.222], [3.867, 2.398, 7.564], [6.009, 5.082, 14.488], [2.665, 0.565, 12.661], [0.279, 1.008, 5.738], [9.245, 2.328, 9.861], [8.513, 8.635, 9.389], [3.622, 2.554, 5.945], [2.698, 4.796, 13.51], [4.751, 4.895, 11.669], [8.314, 7.606, 12.189], [6.201, 0.14, 6.27], [4.479, 6.776, 8.937], [7.393, 5.27, 13.638], [0.815, 1.343, 10.204], [4.22, 1.172, 8.59], [3.284, 1.41, 9.951], [7.399, 4.626, 5.334], [4.439, 8.884, 5.396], [8.222, 4.952, 7.781], [5.248, 6.187, 5.299], [5.711, 1.206, 9.217], [1.017, 6.368, 7.775], [5.783, 4.693, 5.717], [9.318, 7.638, 8.403], [0.885, 4.69, 15.396], [2.488, 4.518, 15.137], [2.368, 9.526, 10.533], [3.179, 0.259, 11.158], [9.576, 1.011, 12.267], [8.778, 4.847, 6.234], [4.777, 10.421, 11.347], [7.301, 9.563, 6.773], [8.658, 9.953, 5.994], [0.5, 3.157, 12.141], [1.613, 7.063, 10.26], [10.303, 7.266, 7.159], [5.539, 2.44, 11.564], [10.142, 0.188, 8.09], [4.367, 7.405, 7.464], [6.057, 3.987, 11.33], [7.586, 9.566, 8.376], [0.325, 8.695, 6.505], [10.347, 1.604, 8.857], [0.586, 2.57, 6.23], [7.304, 4.261, 12.359], [6.732, 8.081, 6.371], [9.348, 9.678, 10.338], [4.18, 7.701, 10.222], [8.74, 9.437, 21.764], [5.241, 6.714, 21.963], [1.742, 8.188, 23.349], [7.152, 2.668, 16.169], [3.483, 1.792, 23.773], [10.488, 0.352, 22.243], [5.234, 4.185, 21.767], [10.488, 5.601, 22.25], [8.376, 7.768, 18.75], [5.243, 8.188, 23.354], [3.312, 8.527, 18.726], [5.735, 7.481, 16.91], [6.989, 0.35, 22.25], [3.545, 0.11, 20.176], [6.987, 1.79, 23.778], [7.054, 5.326, 20.099], [10.491, 9.483, 23.716], [1.739, 6.714, 21.961], [7.024, 10.36, 20.087], [7.009, 1.584, 17.886], [1.738, 1.464, 21.957], [10.481, 0.207, 20.101], [8.735, 2.937, 23.354], [1.842, 9.556, 19.592], [3.533, 5.33, 20.016], [5.682, 10.34, 17.82], [2.841, 9.587, 14.129], [5.377, 5.01, 17.979], [1.735, 2.936, 23.35], [6.994, 9.484, 23.726], [1.564, 5.751, 18.162], [1.612, 0.256, 18.027], [3.49, 7.044, 23.773], [8.82, 0.079, 17.997], [10.318, 5.432, 20.063], [5.036, 3.759, 19.617], [0.005, 1.519, 18.35], [5.561, 9.26, 16.022], [10.487, 1.789, 23.774], [3.489, 5.601, 22.248], [8.74, 6.714, 21.962], [1.651, 4.12, 19.524], [8.706, 4.006, 19.653], [8.738, 1.467, 21.961], [10.24, 6.674, 18.235], [10.004, 7.536, 16.41], [3.493, 9.486, 23.724], [10.492, 7.042, 23.777], [10.489, 2.896, 19.922], [8.856, 9.448, 19.664], [5.246, 9.435, 21.768], [5.239, 1.463, 21.964], [5.641, 7.58, 19.515], [8.742, 8.188, 23.351], [6.988, 5.599, 22.251], [3.275, 2.846, 19.466], [8.842, 2.697, 18.039], [3.488, 0.35, 22.247], [6.978, 4.232, 23.728], [1.745, 9.435, 21.763], [0.264, 8.282, 19.335], [5.235, 2.938, 23.352], [8.678, 5.275, 17.923], [6.896, 2.751, 19.593], [5.152, 9.467, 19.604], [8.729, 4.187, 21.77], [6.992, 7.04, 23.778], [1.735, 4.185, 21.767], [6.861, 6.523, 18.4], [10.48, 4.232, 23.724], [3.484, 4.235, 23.724], [4.498, 8.401, 14.466], [3.448, 5.732, 15.754], [3.113, 1.673, 17.302], [3.292, 3.177, 15.675], [3.721, 0.023, 15.72], [7.282, 0.477, 11.221], [2.448, 3.71, 11.479], [1.331, 2.96, 17.777], [0.144, 6.661, 14.487], [5.11, 2.424, 17.786], [7.118, 6.798, 13.005], [3.651, 6.532, 18.012], [9.513, 9.817, 15.835], [5.362, 3.875, 16.128], [4.404, 6.364, 13.505], [1.074, 8.929, 14.653], [8.704, 5.105, 14.56], [8.397, 9.164, 12.761], [7.362, 9.778, 15.566], [9.391, 3.432, 15.974], [10.171, 1.386, 16.147]]}, "structure_after_r2SCAN": {"cell_angstrom": [10.5, 10.5, 29.0], "elements": "O Si O O Si O O O Si O O O Si Si O O Si O O Si Si Si O O O O O O O Si Si O O Si O Si Si O Si O O O O O O O Si O O Si O Si O Si O Si O O O Si O O O Si O O Si Si O O O O O O Hf O O Hf O Hf O Hf O O Hf O O O O O O Hf O O Hf Hf O O Hf O Hf O O O O O O Hf Hf Hf O Hf O Hf Hf O Hf O O O O Hf O O O Hf Hf O O Hf O O O Hf O O Hf O O O Hf O O O O Lu O O O Dy O Dy O O Dy Dy Lu Dy O O O O Dy O", "tags": "11101001111001111000000001101101110011010000100011111010011010010000101122212222121121212211212111112211211111222112112211221221122212111222122111111111111111111111", "positions_angstrom": [[9.625, 6.775, 12.277], [8.63, 10.265, 11.648], [6.042, 6.285, 9.022], [5.727, 4.44, 7.309], [2.598, 8.001, 10.79], [9.86, 3.636, 5.91], [4.069, 10.345, 7.648], [7.764, 7.794, 10.527], [10.106, 2.118, 11.214], [6.62, 3.894, 9.712], [2.604, 7.849, 12.384], [3.89, 1.062, 5.306], [5.192, 7.603, 6.094], [5.796, 0.911, 10.862], [1.283, 4.428, 9.752], [3.352, 5.61, 8.875], [1.739, 5.791, 9.102], [2.062, 2.992, 5.658], [9.553, 6.292, 6.068], [6.739, 4.906, 8.467], [4.602, 10.347, 6.103], [10.162, 10.208, 6.536], [0.714, 2.523, 7.846], [4.682, 3.587, 5.222], [3.867, 2.398, 7.564], [5.87, 5.066, 14.216], [2.437, 0.587, 12.473], [0.279, 1.008, 5.738], [9.162, 2.269, 9.8], [8.516, 8.654, 9.361], [3.622, 2.554, 5.945], [2.533, 4.727, 13.123], [4.674, 4.779, 11.48], [8.277, 7.558, 12.062], [6.201, 0.14, 6.27], [4.479, 6.776, 8.937], [7.291, 5.282, 13.451], [0.782, 1.424, 10.246], [4.22, 1.172, 8.59], [3.225, 1.441, 9.887], [7.399, 4.626, 5.334], [4.439, 8.884, 5.396], [8.222, 4.952, 7.781], [5.248, 6.187, 5.299], [5.687, 1.142, 9.249], [1.017, 6.368, 7.775], [5.783, 4.693, 5.717], [9.318, 7.638, 8.403], [0.724, 4.558, 15.004], [2.314, 4.441, 14.736], [2.284, 9.515, 10.322], [3.035, 0.245, 11.026], [9.431, 1.028, 12.23], [8.778, 4.847, 6.234], [4.614, 10.388, 11.314], [7.301, 9.563, 6.773], [8.658, 9.953, 5.994], [0.296, 3.236, 12.08], [1.527, 7.009, 10.162], [10.303, 7.266, 7.159], [5.576, 2.345, 11.579], [10.142, 0.188, 8.09], [4.367, 7.405, 7.464], [5.998, 3.9, 11.218], [7.586, 9.566, 8.376], [0.325, 8.695, 6.505], [10.347, 1.604, 8.857], [0.586, 2.57, 6.23], [7.265, 4.271, 12.176], [6.732, 8.081, 6.371], [9.366, 9.677, 10.322], [4.113, 7.684, 10.22], [8.562, 9.199, 21.207], [5.063, 6.476, 21.406], [1.564, 7.95, 22.792], [7.047, 2.465, 15.64], [3.305, 1.555, 23.216], [10.31, 0.114, 21.686], [5.056, 3.947, 21.209], [10.31, 5.363, 21.693], [8.2, 7.488, 18.342], [5.065, 7.95, 22.796], [3.129, 8.351, 18.14], [5.746, 7.329, 16.32], [6.811, 0.112, 21.693], [3.376, -0.108, 19.623], [6.809, 1.552, 23.221], [6.839, 5.076, 19.532], [10.313, 9.246, 23.159], [1.561, 6.476, 21.404], [6.854, 10.109, 19.557], [6.874, 1.331, 17.335], [1.56, 1.226, 21.4], [10.304, -0.006, 19.558], [8.557, 2.699, 22.797], [1.672, 9.358, 19.035], [3.368, 5.108, 19.479], [5.529, 10.126, 17.372], [2.646, 9.522, 13.864], [5.215, 4.789, 17.401], [1.557, 2.698, 22.793], [6.816, 9.246, 23.169], [1.401, 5.583, 17.668], [1.45, 0.085, 17.501], [3.312, 6.806, 23.216], [8.657, -0.154, 17.459], [10.14, 5.215, 19.528], [4.909, 3.548, 19.063], [-0.174, 1.304, 17.837], [5.44, 9.155, 15.571], [10.309, 1.551, 23.217], [3.311, 5.363, 21.691], [8.562, 6.476, 21.405], [1.467, 3.932, 18.984], [8.521, 3.777, 19.118], [8.56, 1.229, 21.404], [10.064, 6.475, 17.748], [9.797, 7.405, 15.968], [3.315, 9.248, 23.167], [10.314, 6.804, 23.22], [10.319, 2.682, 19.405], [8.687, 9.221, 19.125], [5.068, 9.197, 21.211], [5.061, 1.225, 21.407], [5.384, 7.299, 18.885], [8.564, 7.95, 22.794], [6.81, 5.362, 21.694], [3.105, 2.663, 18.877], [8.663, 2.457, 17.541], [3.31, 0.112, 21.69], [6.8, 3.994, 23.17], [1.567, 9.197, 21.206], [0.096, 8.088, 18.807], [5.057, 2.7, 22.795], [8.533, 5.032, 17.383], [6.734, 2.508, 19.06], [4.97, 9.21, 19.084], [8.551, 3.949, 21.212], [6.814, 6.802, 23.221], [1.557, 3.947, 21.21], [6.707, 6.293, 17.806], [10.302, 3.994, 23.166], [3.306, 3.997, 23.167], [4.322, 8.347, 14.078], [3.179, 5.74, 15.296], [2.923, 1.552, 16.854], [3.133, 3.11, 15.233], [3.59, -0.04, 15.363], [7.157, 0.222, 11.261], [2.303, 3.484, 11.3], [1.092, 2.805, 17.236], [0.104, 6.555, 14.146], [4.982, 2.185, 17.259], [7.053, 6.824, 12.868], [3.503, 6.339, 17.543], [9.33, 9.691, 15.277], [5.265, 3.584, 15.608], [4.23, 6.299, 13.236], [0.895, 8.845, 14.368], [8.606, 5.093, 14.332], [8.534, 9.072, 12.756], [7.145, 9.884, 15.103], [9.301, 3.299, 15.56], [10.016, 1.208, 15.646]]}, "notes_on_the_results": {"known_limit": "Where our DFT code holds a lanthanide's 4f shell in the core, it uses pslibrary's PAW files with an added f projector. That projector was set by agreement with VASP, so a repeat in VASP isn't wholly independent. "}, "run_times": ["melt and quench of 2 cells with the learned potential PET-MAD, 64 runs (164 atoms): 1,991 to 6,834 s each on 4 vCPUs (AMD EPYC, Intel Xeon).", "r²SCAN relaxation in our DFT code, 128 runs (164 atoms): 151 to 884 s each on 16 vCPUs (AMD EPYC, Intel Xeon).", "HSE06 single point in our DFT code, 4 runs (164 atoms): 485 to 964 s each on 16 vCPUs (AMD EPYC, Intel Xeon)."]}